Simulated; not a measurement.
{"formula": "SrCoSbO5", "space_group": "C2/c", "property": "shifts of the vibrations at Γ with pressure", "method": {"name": "harmonic modes at Γ, from force constants by displacements in r²SCAN+U, in cells with 2% less and more volume, with the shape and atoms relaxed, in the same magnetic order", "program": "The DFT code, with our own scripts for the modes and their slopes", "known_error": "We haven't tested a magnet's slopes against measurement, but in 14 insulators without moments, half of 62 measured slopes, all under 10 cm⁻¹ per GPa, were met within 0.4."}, "notes": ["A Grüneisen parameter is −d ln ν/d ln V, and a slope is that times the frequency over the bulk modulus, both at zero pressure and 0 K.", "In our tests, two codes' Grüneisen parameters differed by up to 0.15 for lines above 170 cm⁻¹, and mostly by up to 0.4 for those from 90 to 150, and none under 90 was compared. For a line near 90 cm⁻¹ that pressure softens fast, they were −5.9 and −4.4.", "Polar modes are taken at their transverse frequencies.", "The cell's angles change too, so the axes' changes needn't add up to the volume's.", "Wavevectors q are in the reciprocal axes of the conventional cell.", "The values leave out spin–orbit coupling.", "The remaining notes are on the crystal's structure and ground state.", "In our tests on oxides, the gap in r²SCAN with a U missed measured ones by 0.5 eV on average, and was about as often too wide as too narrow.", "r²SCAN+U can choose the wrong magnetic order, or give one to a crystal that really has none."], "caution": "Some of these results are doubtful; see the notes after them.", "values": {"highest_mode_slope_cm-1_per_GPa": 8.6, "highest_mode_gruneisen_parameter": 1.11, "least_gruneisen_parameter_of_modes_from_50_cm-1": -3.8, "modes": [{"frequency_cm-1": 50, "symmetry": "Bg", "allowed_in": "Raman", "gruneisen_parameter": -3.2, "slope_cm-1_per_GPa": -1.6, "kinetic_energy_and_motion": "Sr 91%"}, {"frequency_cm-1": 59, "symmetry": "Bu", "allowed_in": "infrared", "gruneisen_parameter": -1.1, "slope_cm-1_per_GPa": -0.6, "kinetic_energy_and_motion": "Sr 68%, Sb 19%"}, {"frequency_cm-1": 81, "symmetry": "Bg", "allowed_in": "Raman", "gruneisen_parameter": -3.8, "slope_cm-1_per_GPa": -2.9, "kinetic_energy_and_motion": "O 71%, Co 29%"}, {"frequency_cm-1": 116, "symmetry": "Bu", "allowed_in": "infrared", "gruneisen_parameter": 0.3, "slope_cm-1_per_GPa": 0.3, "kinetic_energy_and_motion": "Sb 43%, Co 29%"}, {"frequency_cm-1": 132, "symmetry": "Ag", "allowed_in": "Raman", "gruneisen_parameter": 1.0, "slope_cm-1_per_GPa": 1.2, "kinetic_energy_and_motion": "Sr 62%, O 23%, Co 15%"}, {"frequency_cm-1": 142, "symmetry": "Bg", "allowed_in": "Raman", "gruneisen_parameter": 0.5, "slope_cm-1_per_GPa": 0.6, "kinetic_energy_and_motion": "Sr 56%, Co 37%"}, {"frequency_cm-1": 144, "symmetry": "Au", "allowed_in": "infrared", "gruneisen_parameter": 0.8, "slope_cm-1_per_GPa": 1.1, "kinetic_energy_and_motion": "Sb 55%, O 19%, Sr 18%"}, {"frequency_cm-1": 166, "symmetry": "Bu", "allowed_in": "infrared", "gruneisen_parameter": 0.8, "slope_cm-1_per_GPa": 1.4, "kinetic_energy_and_motion": "Sr 43%, O 22%, Sb 19%"}, {"frequency_cm-1": 195, "symmetry": "Bg", "allowed_in": "Raman", "gruneisen_parameter": 1.31, "slope_cm-1_per_GPa": 2.5, "kinetic_energy_and_motion": "Co 49%, Sr 41%"}, {"frequency_cm-1": 196, "symmetry": "Bu", "allowed_in": "infrared", "gruneisen_parameter": -0.07, "slope_cm-1_per_GPa": -0.1, "kinetic_energy_and_motion": "O 46%, Co 32%, Sb 19%"}, {"frequency_cm-1": 205, "symmetry": "Au", "allowed_in": "infrared", "gruneisen_parameter": 0.79, "slope_cm-1_per_GPa": 1.6, "kinetic_energy_and_motion": "Sr 49%, Sb 31%, O 17%"}, {"frequency_cm-1": 211, "symmetry": "Bg", "allowed_in": "Raman", "gruneisen_parameter": 1.63, "slope_cm-1_per_GPa": 3.3, "kinetic_energy_and_motion": "O 88%"}, {"frequency_cm-1": 215, "symmetry": "Bu", "allowed_in": "infrared", "gruneisen_parameter": 0.38, "slope_cm-1_per_GPa": 0.8, "kinetic_energy_and_motion": "Sb 31%, Co 30%, O 29%"}, {"frequency_cm-1": 216, "symmetry": "Ag", "allowed_in": "Raman", "gruneisen_parameter": 1.17, "slope_cm-1_per_GPa": 2.4, "kinetic_energy_and_motion": "Co 40%, O 30%, Sr 30%"}, {"frequency_cm-1": 255, "symmetry": "Ag", "allowed_in": "Raman", "gruneisen_parameter": 1.39, "slope_cm-1_per_GPa": 3.4, "kinetic_energy_and_motion": "O 84%"}, {"frequency_cm-1": 255, "symmetry": "Au", "allowed_in": "infrared", "gruneisen_parameter": 0.69, "slope_cm-1_per_GPa": 1.7, "kinetic_energy_and_motion": "O 65%, Co 26%"}, {"frequency_cm-1": 262, "symmetry": "Au", "allowed_in": "infrared", "gruneisen_parameter": 0.98, "slope_cm-1_per_GPa": 2.5, "kinetic_energy_and_motion": "Sb 62%, O 31%"}, {"frequency_cm-1": 269, "symmetry": "Bu", "allowed_in": "infrared", "gruneisen_parameter": 0.16, "slope_cm-1_per_GPa": 0.4, "kinetic_energy_and_motion": "O 75%, Sb 20%"}, {"frequency_cm-1": 271, "symmetry": "Bg", "allowed_in": "Raman", "gruneisen_parameter": 0.37, "slope_cm-1_per_GPa": 0.9, "kinetic_energy_and_motion": "O 57%, Co 43%"}, {"frequency_cm-1": 293, "symmetry": "Bu", "allowed_in": "infrared", "gruneisen_parameter": 0.83, "slope_cm-1_per_GPa": 2.3, "kinetic_energy_and_motion": "O 69%, Sb 22%"}, {"frequency_cm-1": 297, "symmetry": "Bu", "allowed_in": "infrared", "gruneisen_parameter": 1.18, "slope_cm-1_per_GPa": 3.4, "kinetic_energy_and_motion": "O 76%"}, {"frequency_cm-1": 300, "symmetry": "Au", "allowed_in": "infrared", "gruneisen_parameter": 0.71, "slope_cm-1_per_GPa": 2.0, "kinetic_energy_and_motion": "O 53%, Sb 33%"}, {"frequency_cm-1": 317, "symmetry": "Ag", "allowed_in": "Raman", "gruneisen_parameter": 1.1, "slope_cm-1_per_GPa": 3.3, "kinetic_energy_and_motion": "O 99%"}, {"frequency_cm-1": 360, "symmetry": "Bg", "allowed_in": "Raman", "gruneisen_parameter": 0.57, "slope_cm-1_per_GPa": 2.0, "kinetic_energy_and_motion": "O 91%"}, {"frequency_cm-1": 375, "symmetry": "Au", "allowed_in": "infrared", "gruneisen_parameter": 0.57, "slope_cm-1_per_GPa": 2.0, "kinetic_energy_and_motion": "O 79%"}, {"frequency_cm-1": 379, "symmetry": "Bu", "allowed_in": "infrared", "gruneisen_parameter": 1.04, "slope_cm-1_per_GPa": 3.8, "kinetic_energy_and_motion": "O 75%"}, {"frequency_cm-1": 398, "symmetry": "Ag", "allowed_in": "Raman", "gruneisen_parameter": 1.12, "slope_cm-1_per_GPa": 4.2, "kinetic_energy_and_motion": "O 75%, Co 25%"}, {"frequency_cm-1": 403, "symmetry": "Bg", "allowed_in": "Raman", "gruneisen_parameter": 1.09, "slope_cm-1_per_GPa": 4.2, "kinetic_energy_and_motion": "O 90%"}, {"frequency_cm-1": 416, "symmetry": "Au", "allowed_in": "infrared", "gruneisen_parameter": 0.57, "slope_cm-1_per_GPa": 2.3, "kinetic_energy_and_motion": "O 73%, Sb 19%"}, {"frequency_cm-1": 420, "symmetry": "Bu", "allowed_in": "infrared", "gruneisen_parameter": 1.0, "slope_cm-1_per_GPa": 4.0, "kinetic_energy_and_motion": "O 57%, Co 22%, Sb 21%"}, {"frequency_cm-1": 440, "symmetry": "Ag", "allowed_in": "Raman", "gruneisen_parameter": 1.23, "slope_cm-1_per_GPa": 5.2, "kinetic_energy_and_motion": "O 99%"}, {"frequency_cm-1": 447, "symmetry": "Bg", "allowed_in": "Raman", "gruneisen_parameter": 1.36, "slope_cm-1_per_GPa": 5.8, "kinetic_energy_and_motion": "O 91%"}, {"frequency_cm-1": 450, "symmetry": "Au", "allowed_in": "infrared", "gruneisen_parameter": 1.13, "slope_cm-1_per_GPa": 4.9, "kinetic_energy_and_motion": "O 79%"}, {"frequency_cm-1": 471, "symmetry": "Au", "allowed_in": "infrared", "gruneisen_parameter": 1.45, "slope_cm-1_per_GPa": 6.5, "kinetic_energy_and_motion": "O 74%, Sb 25%"}, {"frequency_cm-1": 492, "symmetry": "Ag", "allowed_in": "Raman", "gruneisen_parameter": 0.8, "slope_cm-1_per_GPa": 3.8, "kinetic_energy_and_motion": "O 99%"}, {"frequency_cm-1": 512, "symmetry": "Bg", "allowed_in": "Raman", "gruneisen_parameter": 1.03, "slope_cm-1_per_GPa": 5.0, "kinetic_energy_and_motion": "O 97%; stretches Sb–O and Co–O"}, {"frequency_cm-1": 574, "symmetry": "Bu", "allowed_in": "infrared", "gruneisen_parameter": 0.92, "slope_cm-1_per_GPa": 5.0, "kinetic_energy_and_motion": "O 94%; stretches Sb–O and Co–O"}, {"frequency_cm-1": 582, "symmetry": "Ag", "allowed_in": "Raman", "gruneisen_parameter": 1.12, "slope_cm-1_per_GPa": 6.2, "kinetic_energy_and_motion": "O 91%; stretches Co–O"}, {"frequency_cm-1": 608, "symmetry": "Bg", "allowed_in": "Raman", "gruneisen_parameter": 1.35, "slope_cm-1_per_GPa": 7.9, "kinetic_energy_and_motion": "O 93%; stretches Sb–O and Co–O"}, {"frequency_cm-1": 628, "symmetry": "Au", "allowed_in": "infrared", "gruneisen_parameter": 0.96, "slope_cm-1_per_GPa": 5.7, "kinetic_energy_and_motion": "O 91%; stretches Sb–O and Co–O"}, {"frequency_cm-1": 651, "symmetry": "Bu", "allowed_in": "infrared", "gruneisen_parameter": 1.02, "slope_cm-1_per_GPa": 6.3, "kinetic_energy_and_motion": "O 91%; stretches Co–O and Sb–O"}, {"frequency_cm-1": 735, "symmetry": "Au", "allowed_in": "infrared", "gruneisen_parameter": 0.69, "slope_cm-1_per_GPa": 4.8, "kinetic_energy_and_motion": "O 96%; stretches Sb–O and Co–O"}, {"frequency_cm-1": 736, "symmetry": "Ag", "allowed_in": "Raman", "gruneisen_parameter": 0.68, "slope_cm-1_per_GPa": 4.8, "kinetic_energy_and_motion": "O 100%; stretches Sb–O and Co–O"}, {"frequency_cm-1": 763, "symmetry": "Bu", "allowed_in": "infrared", "gruneisen_parameter": 1.53, "slope_cm-1_per_GPa": 11.1, "kinetic_energy_and_motion": "O 94%; stretches Sb–O"}, {"frequency_cm-1": 808, "symmetry": "Bg", "allowed_in": "Raman", "gruneisen_parameter": 1.11, "slope_cm-1_per_GPa": 8.6, "kinetic_energy_and_motion": "O 97%; stretches Sb–O"}], "bulk_modulus_GPa": 105, "percent_change_of_axes_for_1_percent_of_volume": {"a": 0.63, "b": 0.16, "c": 0.42}}, "structure": {"cell": {"a": 6.695, "b": 9.399, "c": 7.34, "beta": 111.77}, "sites": [["Sr", "4e", 0, 0.334, 0.25], ["Co", "4e", 0, 0.6823, 0.25], ["Sb", "4a", 0, 0, 0], ["O", "4e", 0, 0.0721, 0.25], ["O", "8f", 0.0955, 0.1951, 0.5988], ["O", "8f", 0.1908, 0.4426, 0.9256]], "relaxed_in": "r²SCAN+U (U = 2.3 eV on Co)", "starting_structure": "a calculated one from the Alexandria database"}, "ground_state": {"method": "r²SCAN+U", "program": "dft", "energy_above_hull_meV_per_atom": 57, "magnetic_order": "antiferromagnetic"}, "notes_on_the_results": {"notes": ["Its harmonic spectrum, by frozen waves, has a mode of 10i cm⁻¹ at q = (0, 1/2, 0), so the crystal may distort at 0 K, and all of this is for the undistorted structure."]}, "run_times": {"this_property": ["r²SCAN+U relaxation in a fixed cell, 7 runs (32 atoms, 90 k-points, spin-polarised): from 48 s (2 steps) to 1.7 min (5 steps) on 16 vCPUs (AMD EPYC), summing to 8.1 min.", "r²SCAN+U finite-difference Γ-point phonons with their ground state, 3 runs (32 atoms, 40 k-points, spin-polarised): 23 to 30 min each on 16 vCPUs (Intel Xeon), summing to 78 min.", "Together these used 23 vCPU-hours."]}}